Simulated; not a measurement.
{"formula": "FeS2", "space_group": "Pa-3", "property": "the electronic and static permittivities, Born charges and optical vibrations at Γ", "method": {"name": "the dielectric response, starting from the crystal as relaxed in HSE06", "program": "our DFT code", "run_in": "HSE06", "as_run": ["Our DFT code calculated the response to a field and the vibrations at Γ by perturbation theory in HSE06, for the relaxed crystal. The force constants come from a coarser k-mesh than usual, and are corrected by the change that r²SCAN shows between the two."], "by_quantity": ["birefringence: HSE06, of the electrons alone, at long wavelengths; in size", "refractive index: HSE06, of the electrons alone, at long wavelengths"], "in_general": "Perturbation theory gives the electronic permittivity and, except in most magnets, the Born charges. Where it can't take the ground state's functional, another stands in. Harmonic vibrations give the ions' part. Against measurements, r²SCAN's electronic permittivity was typically 5% off (HSE06's 2%), at worst 31% high or 66% low, and the top frequency 3%. Across 120 crystals, r²SCAN's static permittivity was typically 4% off below 20, and 21% above. Our DFT code gives the electrons' response and force constants. A repeat uses VASP. Our own scripts take slopes where runs give only forces or Berry phases, impose symmetry and sum rules, find the modes, and apply Gonze and Lee's formulas."}, "notes": ["Our DFT code calculated the response to a field and the vibrations at Γ by perturbation theory in HSE06, for the relaxed crystal. The force constants come from a coarser k-mesh than usual, and are corrected by the change that r²SCAN shows between the two."], "structure": {"cell": {"a": 5.422}, "sites": [["Fe", "4a", 0, 0, 0], ["S", "8c", 0.3885, 0.3885, 0.3885]], "relaxed_in": "HSE06", "starting_structure": "a measured one from the Crystallography Open Database"}, "values": {"electronic_permittivity": 9.58, "static_permittivity": 10.4, "refractive_index": 3.095, "birefringence": 0, "lowest_optical_vibration_at_Γ_in_cm⁻¹": 218, "highest_vibration_at_Γ_without_the_longitudinal_shift_in_cm⁻¹": 513, "highest_vibration_at_Γ_with_the_longitudinal_shift_in_cm⁻¹": 513}, "notes_on_the_results": {"notes": ["Electronic permittivity ε∞, with the ions held: 9.58. Well below the gap and above the vibrations, the mean gives a refractive index of 3.095.", "Born charges in e, as means over directions: Fe −1.66 (principal values −2.02, −1.49 and −1.49), S +0.83 (principal values +0.62, +0.62 and +1.26).", "Static permittivity, with the ions free and the cell held: 10.4. Of the 0.78 that the ions add to the mean, 0.57 comes from the vibration at 423 cm⁻¹ (kinetic energy 53% Fe and 47% S), 0.10 from that at 357 cm⁻¹ (77% S and 23% Fe) and 0.08 from that at 296 cm⁻¹ (88% Fe and 12% S). The polar vibrations' mean frequency, weighted by what each adds and taken over inverse squares, is 391 cm⁻¹. That leaves out those under 296 cm⁻¹, which together add only 0.02.", "Optical vibrations at Γ, without the longitudinal shift, in cm⁻¹: 218, 222* (×3), 244 (×2), 296* (×3), 347, 357* (×3), 362 (×2), 366 (×3), 371 (×3), 372* (×3), 381 (×2), 423* (×3), 480, 513 (×3). Those marked * are infrared-active. The lowest one's kinetic energy is 65% Fe and 35% S, and the highest one's 100% S. With the field that a long polar wave brings, the polar vibrations reach 435 cm⁻¹ at most, so the highest frequency is still the 513 of one that isn't polar."]}, "run_times": {"this_calculation": ["Our DFT code, HSE06 DFPT Γ-point phonons with their ground state (12 atoms, 54 k-points): 12 min on 16 vCPUs (Intel Xeon).", "Our DFT code, r²SCAN DFPT Γ-point phonons with their ground state, 2 runs (12 atoms): 76 s (54 k-points) and 3.0 min (128 k-points) on 16 vCPUs (Intel Xeon).", "Our DFT code, HSE06 single point (12 atoms, 54 k-points): 18 s on 16 vCPUs (Intel Xeon).", "Our DFT code, HSE06 DFPT permittivity and Born charges with their ground state (12 atoms, 54 k-points): 3.6 min on 16 vCPUs (Intel Xeon).", "Together these used 5.4 vCPU-hours."]}}